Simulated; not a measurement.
{"formula": "SrGa2Te2Se2", "space_group": "Cccm", "property": "effective masses", "method": {"name": "r²SCAN+rVV10 without spin–orbit coupling or phonons, as the bare bands' conductivity masses, averaged over each edge's carriers at 300 K", "program": "The DFT code and BoltzTraP2 26.3.1", "known_error": "In our tests against HSE06 with spin–orbit coupling, r²SCAN's mean masses were 8% off for the electrons of 12 semiconductors and 13% off for the holes of nine, which were mostly too light."}, "notes": ["A carrier's mass is the harmonic mean over directions.", "The distance to the next band is the least at one k-point, among the states within 0.1 eV of the edge.", "Spin–orbit coupling on its heavy atoms can change the masses markedly.", "Coordinates of k are in the reciprocal axes of the conventional cell.", "The remaining notes are on the crystal's structure and ground state.", "The gap in r²SCAN+rVV10 is typically 20 to 30% too narrow, by our tests."], "structure": {"cell": {"a": 6.536, "b": 11.247, "c": 11.407}, "sites": [["Sr", "4a", 0, 0, 0.25], ["Ga", "8l", 0.0121, 0.2629, 0], ["Te", "8k", 0.25, 0.25, 0.3258], ["Se", "8l", 0.228, 0.0843, 0]], "relaxed_in": "r²SCAN+rVV10", "starting_structure": "a calculated one, made by putting other elements into a structure from the Materials Project or the Crystallography Open Database and relaxing it with the learned potential PET-OMat"}, "values": {"electron_mass_mₑ": 0.33, "electron_masses_by_direction_mₑ": {"along c": 0.25, "along a": 0.32, "along b": 0.52}, "electron_density_of_states_mass_mₑ": 0.34, "effective_density_of_conduction_states_at_300_K_per_cm3": 4.9e+18, "conduction_bottom_at": "zone-boundary point k = (0, 1, 0)", "distance_to_the_next_conduction_band_eV": 1.28, "hole_mass_mₑ": 0.68, "hole_masses_by_direction_mₑ": {"along c": 0.34, "along a": 1.0, "along b": 1.9}, "hole_density_of_states_mass_mₑ": 1.3, "effective_density_of_valence_states_at_300_K_per_cm3": 3.6e+19, "valence_top_at": "near k = (0, 0.48, 0)", "distance_to_the_next_valence_band_eV": 0.15}, "ground_state": {"method": "r²SCAN+rVV10", "program": "dft", "energy_above_hull_meV_per_atom": 21, "magnetic_order": "none"}, "run_times": {"this_property": ["r²SCAN+rVV10 single point with band energies, 6 runs (14 atoms, 24 k-points): from 10 s (bands at 32 k-points) to 36 s (bands at 320 k-points) on 16 vCPUs (AMD EPYC), summing to 2.6 min.", "BoltzTraP2, band interpolation and Boltzmann transport (14 atoms, 5 bands, 650 irreducible k-points): 13 s on 4 vCPUs (AMD EPYC).", "Together these used 42 vCPU-minutes."]}}